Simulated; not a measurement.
{"formula": "Hf2Co2Ni", "space_group": "Immm", "property": "magnetic ordering temperature, exchange couplings and magnons", "method": {"name": "r²SCAN linear response, with a classical Monte Carlo", "program": "The DFT code and UppASD 6.0.2"}, "notes": ["The spins are turned slightly, with all the electrons free to relax, and the energy is mapped on E = −Σ J e·e over pairs of unit vectors, so a positive J favours parallel spins.", "The Curie–Weiss temperature is much rougher than an ordering temperature, and can have the wrong sign where couplings compete.", "A coupling's neighbours are the number of such pairs that an atom of its first site has, on average.", "The values leave out spin–orbit coupling.", "The remaining notes are on the crystal's structure and ground state.", "r²SCAN puts the magnetic metals Cr, Fe and Co too low in energy beside many of their compounds, so one that has been made can seem unstable, most of all where that element is among its competing phases.", "r²SCAN can give a metal moments that are too large, or that the real one lacks, and can choose the wrong order."], "caution": "Some of these results are doubtful; see the notes after them.", "structure": {"cell": {"a": 4.001, "b": 5.006, "c": 7.34}, "sites": [["Hf", "4i", 0, 0, 0.2898], ["Co", "4g", 0, 0.2794, 0], ["Ni", "2b", 0, 0.5, 0.5]], "relaxed_in": "r²SCAN", "starting_structure": "a calculated one from the Alexandria database"}, "values": {"neel_temperature_K": 182, "mean_field_temperature_K": 285, "curie_weiss_temperature_K": 178, "model_keeps_the_order": true, "magnon_bandwidth_meV": 601, "fastest_magnon_speed_km_per_s": 60, "mean_spins_with_what_they_induce_μB": {"Co": 0.42}, "chief_couplings": [{"pair": "Co–Co", "distance_Å": 2.21, "neighbours": 1, "spins": "parallel", "J_meV": 38.7}, {"pair": "Co–Co", "distance_Å": 2.8, "neighbours": 1, "spins": "parallel", "J_meV": 9.0}, {"pair": "Co–Co", "distance_Å": 4.0, "neighbours": 2, "spins": "parallel", "J_meV": 3.8}, {"pair": "Co–Co", "distance_Å": 4.19, "neighbours": 4, "spins": "opposed", "J_meV": -2.4}, {"pair": "Co–Co", "distance_Å": 4.87, "neighbours": 8, "spins": "opposed", "J_meV": 0.32}, {"pair": "Co–Co", "distance_Å": 4.87, "neighbours": 2, "spins": "parallel", "J_meV": 0.18}, {"pair": "Co–Co", "distance_Å": 5.01, "neighbours": 2, "spins": "parallel", "J_meV": 1.2}]}, "ground_state": {"method": "r²SCAN", "program": "dft", "energy_above_hull_meV_per_atom": 158, "magnetic_order": "antiferromagnetic"}, "notes_on_the_results": {"notes": ["In this calculation it is a metal. The moment on Ni (0.18 μB) counts as induced, and not as a spin. Induced moments are by Hirshfeld's partitioning.", "All of one atom's couplings add up to: Co +73.8 meV. In such a sum each counts as positive where it favours this order. The model fades them out between 12 and 24 Å, and each sum is of the faded ones, though the chief couplings are given whole. In the model, parallel spins lie 14 meV per spin above this order, with the structure held.", "In the model this order is stable against every small turn, so no spiral, canting or other order lies lower.", "Moments this small change their size as they turn, which the model leaves out, so the temperatures may be wrong by a factor of two or more.", "The magnons are from linear spin-wave theory without anisotropy. The higher magnons would be broadened by the electrons' spin flips. The model holds these small moments at a fixed size, so its magnons may be far off.", "The response is on a k-mesh of 576 points, with a smearing of 0.1 eV.", "A metal's distant couplings converge slowly. In our test on 142 metals of up to 16 atoms, by the force theorem, a k-mesh 1.5 times as fine, with the couplings faded out by 36 Å, changed the mean-field temperature by a median 1%. It changed those stiffnesses and magnon speeds that we would give as values by a median 3%, and one in ten by over 14%, and it reversed the order's stability against small turns in 9 of the metals."]}, "run_times": {"this_property": ["r²SCAN single point (10 atoms, 108 k-points, spin-polarised, light settings): 23 s on 4 vCPUs (Intel Xeon).", "r²SCAN single point with exchange couplings (10 atoms, 576 k-points, spin-polarised): 12 min on 16 vCPUs (Intel Xeon).", "UppASD, classical Heisenberg Monte Carlo temperature scan with the model's ground state and spin waves (4 spins and 3,168 couplings per cell, supercells of some thousands of spins): 6.4 min on 4 vCPUs (AMD EPYC).", "Together these used 3.6 vCPU-hours."]}}